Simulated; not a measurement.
{"material": "A free film of layered hexagonal (P6₃/mmc) GaN with (0001) faces, 5 layers of cations thick, at its crystal's own lattice, bare", "series": ["A free film of layered hexagonal (P6₃/mmc) GaN with (0001) faces, at its crystal's own lattice, bare. What changes is the thickness.", "A free film of a compound in the phase layered hexagonal (P6₃/mmc) with (0001) faces, 5 layers of cations thick, at its crystal's own lattice, bare. What changes is the compound."], "method": "Plane-wave PAW DFT in VASP 6.6.1, with static nuclei and a 600 eV cutoff, on a neutral periodic film of Ga5N5 with 14 Å of vacuum and a dipole correction. It was cut from the crystal's r²SCAN+rVV10 structure (indexed on a cell of 3.314, 3.314 and 4.694 Å at 90.0°, 90.0° and 120.0°), with a face of 3.314 × 3.314 Å at 60.0°. Energies are on a 3×6 k-mesh that is shifted off Γ. Levels are on a 6×6 one with Γ, which can miss a band's edge, and so are HSE06's energies, as differences from r²SCAN+rVV10's. One-shot HSE06 is HSE06's energy and levels on r²SCAN+rVV10's orbitals, without self-consistency. There is no vibrational energy, substrate or electrode. The learned potential PET-MAD, with an electrostatic term of ours, relaxed 114 arrangements of a face on 1 cut between the layers of cations, with the inside held, and then 10 whole films. With its steps, r²SCAN+rVV10 relaxed 1 structure. No larger cell was searched, and no other phase unless the film fell into it. Every atom was free, with no symmetry. The other functionals' values are single points on that structure and on its crystal's. By our own marks, a film keeps its phase if at most a twentieth of its middle layers' bonds break, as few are new, and as vectors they lie within 0.28 Å of the crystal's on average. A bond that moves by over 1.2 Å counts as broken.", "known_errors": ["r²SCAN+rVV10's bare surface energies, as means over Wulff shapes, against 17 measured on oxides, nearly all by calorimetry on powders: 28% off on average (our mark is 25%), and 7 are too large in size; the changes between them are 79% off (mark 50%), and 37 of 49 go the right way. This missed our marks. The measurements disagree too: monoclinic ZrO2 has 3.45 J/m² by its heat of solution (Radha et al., 2009), and 1.93 by that of adsorbing water (Drazin and Castro, 2015).", "r²SCAN+rVV10's shifts of the outer atoms, against 18 from diffraction on TiO2, Al2O3, MgO and ZnO: 64% off on average (our mark is 40%), and 12 are too large in size; 16 of 18 have the right sign. This missed our marks.", "The crystals' ionisation energies in HSE06, one-shot or self-consistent, against 9 from photoemission on oxides and GaN: 7% off on average (our mark is 10%), and 3 are too large in size; the changes between them are 71% off (mark 50%), and 24 of 27 go the right way. This missed our marks.", "A search with twice the effort, from another seed, found a lower form, by over 0.02 J/m², in 0 of 40 bare films that keep their phase. The largest gain was 0.00 J/m², or 0% of their mean surface energy.", "The records give the forms so found, but a film with no such start may have missed as much.", "In PBEsol, Quantum ESPRESSO's energies for each area differ from VASP's by 1.1% on average, in 82 of our bare films.", "On average over the 22 of our bare GaN films that had both, one-shot HSE06 differs from self-consistent HSE06 by 0.2% in the energy for each area, +0.15 eV (+2.4%) in the ionisation energy and -0.00 eV (-0.1%) in the gap."], "thickness_at_the_crystal's_density_nm": 1.17, "r²SCAN+rVV10_phase": "Of the 15 bonds that its middle has as cut, it has broken 0, and it has made 0 new. As vectors they lie 0.02 Å from the crystal's. The coordination there is 3.5. So it keeps its phase.", "energies": {"about": "The film's energy over that of its crystal, for the area of its two faces, so it's their mean.", "surface_energy_J_per_m2": {"r²SCAN+rVV10": 0.639, "r²SCAN": 0.409, "PBEsol": 0.397, "LDA": 0.529, "one-shot HSE06": 0.318, "HSE06": 0.318, "spread_as_percent_of_the_main_value": 50}, "the_compound's_usual_phase": "wurtzite (P6₃mc)", "the_film's_energy_over_that_phase's_crystal_meV_per_cation": {"r²SCAN+rVV10": 643.1, "r²SCAN": 595.2, "PBEsol": 565.2, "LDA": 612.4, "one-shot HSE06": 570.2, "HSE06": 568.8}, "its_own_crystal's_part_of_that_meV_per_cation": {"r²SCAN+rVV10": 491.3, "r²SCAN": 498.2, "PBEsol": 470.8, "LDA": 486.9, "one-shot HSE06": 494.8, "HSE06": 493.2}}, "r²SCAN+rVV10_stress": {"about": "The film's stress beyond its crystal's, as the mean of its two faces. It's positive where a face would shrink, and x is along the cell's first axis.", "surface_stress_N_per_m": {"xx": 2.18, "yy": 2.18, "xy": 0.0}}, "levels_eV": {"the_top's_vacuum_over_the_bottom's": {"r²SCAN+rVV10": -0.02, "r²SCAN": -0.02, "PBEsol": -0.01, "LDA": -0.02, "HSE06": -0.02}, "about_the_edges": "Against the vacuum beside each face. The film's own edges are its last filled and first empty levels, wherever in the film they lie. The crystal's edges are those of the bulk, placed by the mean potential at the middle layers' cations, so they leave out surface states and confinement.", "the_film's_own_edges": {"r²SCAN+rVV10": {"top": {"ionisation_energy": 5.35, "electron_affinity": 3.25}, "bottom": {"ionisation_energy": 5.36, "electron_affinity": 3.27}, "gap": 2.09}, "one-shot HSE06": {"top": {"ionisation_energy": 5.84, "electron_affinity": 2.94}, "bottom": {"ionisation_energy": 5.86, "electron_affinity": 2.96}, "gap": 2.9}, "HSE06": {"top": {"ionisation_energy": 5.68, "electron_affinity": 2.76}, "bottom": {"ionisation_energy": 5.7, "electron_affinity": 2.77}, "gap": 2.93}}, "the_crystal's_edges": {"r²SCAN+rVV10": {"top": {"ionisation_energy": 4.99, "electron_affinity": 3.14}, "bottom": {"ionisation_energy": 5.01, "electron_affinity": 3.16}, "gap": 1.85}, "one-shot HSE06": {"top": {"ionisation_energy": 5.45, "electron_affinity": 2.83}, "bottom": {"ionisation_energy": 5.47, "electron_affinity": 2.84}, "gap": 2.63}, "HSE06": {"top": {"ionisation_energy": 5.29, "electron_affinity": 2.61}, "bottom": {"ionisation_energy": 5.31, "electron_affinity": 2.62}, "gap": 2.68}}, "a_triplet's_energy_over_this_state_in_r²SCAN+rVV10": "about 4.0. "}, "r²SCAN+rVV10_structure": {"about": "Coordinations are Hoppe's effective ones, with their weighted bond lengths. An anion's charge is Bader's, with its hydrogens'. A face's anions are those down to 1.2 Å under its outer layer of cations.", "space_group_within_0.05_A": "P-6m2", "its_cut_leaves_two_like_faces": true, "the_crystal": {"coordination": 3.5, "bond_A": 1.94, "bader_charge_e": 1.67, "anions": ["2 N on 5 cations at 2.09 Å, -1.67 e"]}, "layers_of_cations_from_the_top": {"coordination": [3.4, 3.5, 3.5, 3.5, 3.4], "bond_A": [1.933, 1.942, 1.94, 1.942, 1.933], "bader_charge_e": [1.62, 1.67, 1.67, 1.67, 1.62]}, "spacings_between_them_A": [2.254, 2.367, 2.364, 2.255], "their_changes_from_the_crystal's_percent": [-4.0, 0.9, 0.7, -3.9], "each_face's_anions_and_any_foreign_ones_inside": {"top": ["1 N on 4 cations at 2.01 Å, -1.61 e"], "bottom": ["1 N on 4 cations at 2.01 Å, -1.61 e"]}, "cell_A": [[3.314, 0.0, 0.0], [1.657, 2.87, 0.0], [0.0, 0.0, 23.3]], "fractional_positions": {"N": "0.6643 0.6727 0.7005; 0.3310 0.3396 0.6008; 0.6641 0.6735 0.5000; 0.3308 0.3405 0.3992; 0.6641 0.6739 0.2995", "Ga": "0.3310 0.3393 0.6983; 0.6643 0.6730 0.6016; 0.3308 0.3402 0.5000; 0.6641 0.6739 0.3985; 0.3308 0.3407 0.3017"}}, "run_times": ["a crystal's r²SCAN+rVV10 relaxation in VASP, with steps from PET-MAD, 2 runs (4 atoms): 391 to 715 s each on 8 vCPUs (AMD EPYC).", "a search of the faces with the learned potential PET-MAD, 2 runs (10 atoms): 50 to 65 s each on 16 vCPUs (Intel Xeon).", "a film's r²SCAN+rVV10 relaxation in VASP, with steps from PET-MAD (10 atoms): 247 s on 8 vCPUs (Intel Xeon).", "a film's single points in VASP, in r²SCAN+rVV10, r²SCAN, PBEsol and the LDA, with Bader's charges by critic2 (10 atoms): 372 s on 8 vCPUs (Intel Xeon).", "a film's r²SCAN+rVV10 single point in VASP, as a triplet (10 atoms): 323 s on 8 vCPUs (Intel Xeon).", "a film's one-shot HSE06 single point in VASP, after one in r²SCAN+rVV10 (10 atoms): 327 s on 8 vCPUs (Intel Xeon).", "a film's HSE06 single point in VASP, after one in r²SCAN+rVV10 (10 atoms): 3,734 s on 16 vCPUs (AMD EPYC).", "a crystal's single points in VASP, in r²SCAN+rVV10, r²SCAN, PBEsol and the LDA, with Bader's charges by critic2, 3 runs (4 atoms): 137 to 389 s each on 8 vCPUs (AMD EPYC).", "a crystal's one-shot HSE06 single point in VASP, after one in r²SCAN+rVV10, 3 runs (4 atoms): 320 to 575 s each on 8 vCPUs (AMD EPYC).", "a crystal's HSE06 single point in VASP, after one in r²SCAN+rVV10, 3 runs (4 atoms): 1,129 to 1,666 s each on 32 vCPUs (AMD EPYC, Intel Xeon)."]}